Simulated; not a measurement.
{"series": "(CH3)3CNH2* → CH3C(CH2)(CH3)NH2* + H* on Ir(111)", "what_changes": "the layer that covers the face", "about": "These values are gathered from the members' own records, and the series may have further members that aren't given here. A pair of members is compared in the methods that have both. The methods disagree on it if two put it in opposite orders, each by more than any stated margin, and it's otherwise too close to tell if one is within that margin. Signs are counted likewise. A percentage is null where the mean size is within the margin. Agreement between methods doesn't show that they're right.", "quantities": [{"quantity": "the top above the free molecule, in eV", "methods_and_checks": ["Plane-wave PAW DFT. rev-vdW-DF2 made the structures and vibrations, from starts that learned potentials proposed, and r²SCAN+rVV10, optB88-vdW and RPBE are single points on those structures. optB88-vdW is close kin to rev-vdW-DF2, so their agreement shows little. RPBE has no dispersion, so it binds large fragments too weakly, to the slab and to each other. A star marks what is adsorbed. Energies are electronic, with no zero-point energy unless they say so. PET-MAD ran with D3 dispersion. A covered cell keeps its whole layer, and no barrier to getting through that is counted. Against 15 barriers of small molecules on Ru, Rh, Ir and NiAl, derived from measurements (three are those of functionals that match molecular beams, one of them RPBE), the mean absolute error was 0.41 eV (46% of the mean size) in rev-vdW-DF2, 0.50 (55%) in r²SCAN+rVV10, 0.35 (39%) in optB88-vdW and 0.16 (18%) in RPBE. On average rev-vdW-DF2 put the 7 from the gas 0.56 eV (77%) too low, the 5 splittings on the surface 0.29 eV (31%) too low and the 3 recombinations 0.28 eV (22%) too high. In rev-vdW-DF2, 29 differences between them of over 0.2 eV (0.87 on average) were 58% off, and 86% had the right sign. So rev-vdW-DF2 missed our pass mark (0.2 eV and 25%, with differences under 50% off and 85% right in sign). RPBE met it. Trends between faces are barely tested. No measured case had a halogen, a precursor or a large ligand, or was on Mo or a silicide. That check is of clean faces. Among spectators only two values were checked, water's binding among O on Ru and CO's barrier to burning among O on Rh (with 0.44 of a layer, against the measured 0.5), and the mean absolute error was 0.18 eV (20% of the mean size) in rev-vdW-DF2, 0.33 (37%) in r²SCAN+rVV10, 0.18 (21%) in optB88-vdW and 0.27 (30%) in RPBE. These are too few for a pass."], "members": [{"member": "none", "rev-vdW-DF2": -0.94, "r²SCAN+rVV10": -1.27, "optB88-vdW": -0.87, "RPBE": 0.47}, {"member": "(Cp)*, 3 in the cell, or 1.9 a nm² (Cp is cyclopentadienyl, C5H5)", "note": "Its own record lists doubts. ", "rev-vdW-DF2": -0.46, "r²SCAN+rVV10": -0.76, "optB88-vdW": -0.42, "RPBE": 1.23}, {"member": "(EtCp)*, 3 in the cell, or 1.9 a nm² (EtCp is ethylcyclopentadienyl, C7H9)", "note": "Its own record lists doubts.", "rev-vdW-DF2": -0.41, "r²SCAN+rVV10": -0.68, "optB88-vdW": -0.42, "RPBE": 1.34}, {"member": "(MeCp)*, 3 in the cell, or 1.9 a nm² (MeCp is methylcyclopentadienyl, C6H7)", "note": "Its own record lists doubts.", "rev-vdW-DF2": -0.41, "r²SCAN+rVV10": -0.71, "optB88-vdW": -0.41, "RPBE": 1.32}, {"member": "hfac*, 3 in the cell, or 1.9 a nm² (hfac is hexafluoroacetylacetonate, C5HO2F6)", "note": "Its own record lists doubts.", "rev-vdW-DF2": -1.35, "r²SCAN+rVV10": -1.84, "optB88-vdW": -1.39, "RPBE": 1.0}, {"member": "Me-amd*, 4 in the cell, or 2.5 a nm² (Me-amd is N,N'-dimethylacetamidinate, C4H9N2)", "note": "Its own record lists doubts.", "rev-vdW-DF2": -0.23, "r²SCAN+rVV10": -0.53, "optB88-vdW": -0.25, "RPBE": 1.89}, {"member": "CH2CHCH2*, 3 in the cell, or 2.9 a nm²", "note": "Its own record lists doubts.", "rev-vdW-DF2": -0.41, "r²SCAN+rVV10": -0.67, "optB88-vdW": -0.28, "RPBE": 1.81}, {"member": "PF3*, 3 in the cell, or 2.9 a nm²", "note": "Its own record lists doubts.", "rev-vdW-DF2": -0.85, "r²SCAN+rVV10": -1.12, "optB88-vdW": -0.88, "RPBE": 0.84}, {"member": "acac*, 5 in the cell, or 3.1 a nm² (acac is acetylacetonate, C5H7O2)", "note": "Its own record lists doubts. ", "r²SCAN+rVV10": -0.14, "optB88-vdW": 0.34, "RPBE": 2.88}, {"member": "Cl*, 7 in the cell, or 6.8 a nm²", "note": "Its own record lists doubts.", "rev-vdW-DF2": -0.78, "r²SCAN+rVV10": -1.02, "optB88-vdW": -0.85, "RPBE": 1.13}, {"member": "CO*, 8 in the cell, or 7.8 a nm²", "note": "Its own record lists doubts. ", "rev-vdW-DF2": 0.32, "r²SCAN+rVV10": -0.05, "optB88-vdW": 0.37, "RPBE": 2.66}, {"member": "NH*, 8 in the cell, or 7.8 a nm²", "note": "Its own record lists doubts. ", "rev-vdW-DF2": 1.0, "r²SCAN+rVV10": 0.74, "optB88-vdW": 1.0, "RPBE": 2.38}, {"member": "F*, 12 in the cell, or 11.6 a nm²", "note": "Its own record lists doubts.", "rev-vdW-DF2": -2.99, "r²SCAN+rVV10": -3.55, "optB88-vdW": -2.99, "RPBE": -0.86}]}]}